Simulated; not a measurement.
{"formula": "NpI2Cl3", "space_group": "Imm2", "property": "magnetic ground state among collinear orders", "method": {"name": "r²SCAN+rVV10", "program": "dft", "known_error": "On compounds of Ce, Yb and the actinides in our tests, it told rightly whether a magnet has a net moment or is an antiferromagnet in 29 of 41, and gave moments to 30 of 43 that have no magnetic order."}, "notes": ["The moments are spins alone, and a site's is that within a sphere whose radius is about 0.4 of its atom's shortest bond.", "A label such as Cl2 counts that element's sites, in the structure's order.", "The values with spin–orbit coupling rest on a further run, with no atom moved and the spins started along c. All the others leave it out. A small change in an actinide's spin doesn't show that the coupling matters little.", "A partly filled 5f shell has several states in r²SCAN, and a calculation can end in one that is up to 0.1 eV per atom above the lowest, with another gap and another ranking of the magnetic orders.", "The moments on neptunium are the spins alone, without the orbital moment, which opposes the spin and is usually as large or larger. The real moments on neptunium, and their order, may be quite different, or they may vanish.", "r²SCAN puts the filled 5f levels of neptunium too high and the empty ones too low, so the real gap may be much wider than r²SCAN's, as it was by 1.5 to 2 eV in our tests of three dioxides."], "caution": "Some of these results are doubtful; see the notes after them.", "values": {"magnetic_order": "antiferromagnetic", "kind_of_order_is_decided_in_this_method": true, "net_moment_μB_per_formula_unit": 0.0, "site_moments_μB": {"Np": [2.42, -2.42], "I": [0.15, -0.15], "Cl2": [0.07, -0.07]}, "with_spin_orbit": {"sizes_of_spin_moments_μB": {"Np": 2.24, "I": 0.12}}, "without_it_on_the_same_k_points": {"sizes_of_spin_moments_μB": {"Np": 2.42, "I": 0.15}}}, "structure": {"cell": {"a": 5.36, "b": 7.674, "c": 12.971}, "sites": [["Np", "2a", 0, 0, 0], ["I", "4d", 0, 0.2552, 0.162], ["Cl", "2b", 0, 0.5, 0.4965], ["Cl", "4d", 0, 0.236, 0.8709]], "relaxed_in": "r²SCAN+rVV10", "starting_structure": "a calculated one from the Alexandria database"}, "ground_state": {"method": "r²SCAN+rVV10", "program": "dft", "energy_above_hull_meV_per_atom": 314}, "notes_on_the_results": {"notes": ["By their coarse meshes of k-points, the list's energies can be several meV off.", "Spins are opposed in all of the Np–Np pairs at 5.36 Å and in all at 7.67 Å. The spins form alternating (110) layers, 4.4 Å apart. The pairs that Cl bridges at over 140° are Np–Cl–Np at 5.36 Å (178°), all opposed.", "This is the lowest state found from ten collinear starts. The list's distances and energies, per Np, are from rougher runs with fewer k-points, on the structure relaxed from parallel spins. With the two compared states relaxed and with the full k-points, this state lies 9.5 meV per Np below parallel spins. The list leaves out further states, from +28 up."]}}